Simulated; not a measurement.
{"formula": "La6Ga2Si", "space_group": "Immm", "property": "electric field gradients and quadrupole couplings", "method": {"name": "r²SCAN", "program": "dft", "known_error": "In our tests on 74 crystals, 83 quadrupole couplings of various elements lay typically 10% from the measured ones, and within 25% four times in five, though small ones can be far off."}, "notes": ["The gradients are for atoms at rest. Vzz is the tensor's principal value of largest size. A coupling is the size of eQVzz/h, for the isotope's tabulated quadrupole moment Q (Stone, IAEA, INDC(NDS)-0833, 2021). A site's number counts its element's sites in the structure's order."], "caution": "Some of these results are doubtful; see the notes after them.", "structure": {"cell": {"a": 9.988, "b": 10.414, "c": 10.675}, "sites": [["La", "8l", 0, 0.3064, 0.2488], ["La", "8m", 0.2123, 0, 0.1681], ["La", "8n", 0.2617, 0.3293, 0], ["Ga", "4g", 0, 0.1338, 0], ["Ga", "4i", 0, 0, 0.3807], ["Si", "2b", 0, 0.5, 0.5], ["Si", "2d", 0.5, 0, 0.5]], "relaxed_in": "r²SCAN", "starting_structure": "a calculated one from the Alexandria database"}, "values": {"sites": {"La1": {"Vzz_1e21_V_per_m2": 15.9, "asymmetry": 0.51, "isotope": "139La", "quadrupole_coupling_size_MHz": 79.0, "highest_NQR_line_MHz": 16.5}, "La2": {"Vzz_1e21_V_per_m2": -9.05, "asymmetry": 0.12, "isotope": "139La", "quadrupole_coupling_size_MHz": 45.1, "highest_NQR_line_MHz": 9.64}, "La3": {"Vzz_1e21_V_per_m2": -15.3, "asymmetry": 0.05, "isotope": "139La", "quadrupole_coupling_size_MHz": 76.3, "highest_NQR_line_MHz": 16.3}, "Ga1": {"Vzz_1e21_V_per_m2": 5.08, "asymmetry": 0.03, "Vzz_axis": "along b (towards a neighbouring Ga)", "isotope": "69Ga", "quadrupole_coupling_size_MHz": 21.0, "highest_NQR_line_MHz": 10.5}, "Ga2": {"Vzz_1e21_V_per_m2": -1.52, "asymmetry": 0.35, "Vzz_axis": "along a", "isotope": "69Ga", "quadrupole_coupling_size_MHz": 6.27, "highest_NQR_line_MHz": 3.2}, "Si1": {"Vzz_1e21_V_per_m2": 2.66, "asymmetry": 0.92}, "Si2": {"Vzz_1e21_V_per_m2": 2.38, "asymmetry": 0.66}}}, "ground_state": {"method": "r²SCAN", "program": "dft", "energy_above_hull_meV_per_atom": 82, "magnetic_order": "none"}, "notes_on_the_results": {"notes": ["By Löwdin's projections, Ga1's p orbital along the axis of Vzz holds 0.69 electrons, and the two across it 0.82 each on average; Ga2's p orbital along the axis of Vzz holds 0.83 electrons, and the two across it 0.82 each on average. These counts move charge from anions to cations, so they compare only between sites with like neighbours, and to about 0.03 electron. In our tests an imbalance of under 0.2 electron followed the gradient poorly.", "At La1, La2, La3, Si1 and Si2, a coarser mesh of k-points may change the gradient by up to a quarter, or by 0.04 × 10²¹ V/m² where it is small.", "Where the asymmetry is near 1, Vzz's sign and axis say little."]}, "run_times": {"this_property": ["r²SCAN single point with electric field gradients, 2 runs (18 atoms): 22 s (192 k-points) and 37 s (7×7×7 k-mesh) on 16 vCPUs (Intel Xeon).", "r²SCAN single point (18 atoms, 192 k-points): 29 s on 16 vCPUs (Intel Xeon).", "Together these used 23 vCPU-minutes."]}}